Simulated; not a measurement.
{"series": "HBr splitting across the bonds of amorphous InGaZnO₄", "what_changes": "the bond", "about": "These values are gathered from the members' own records, and the series may have further members that aren't given here. A pair of members is compared in the methods that have both. The methods disagree on it if two put it in opposite orders, each by more than any stated margin, and it's otherwise too close to tell if one is within that margin. Signs are counted likewise. A percentage is null where the mean size is within the margin. Agreement between methods doesn't show that they're right.", "quantities": [{"quantity": "the lowest energy of reaction, in eV", "methods_and_checks": ["Plane-wave PAW DFT in VASP 6.6.1, at Γ, in periodic amorphous cells with no surface, which a learned potential quenched or annealed and DFT relaxed. The learned potential PET-MAD searched the bonds, and r²SCAN+rVV10 repeated a few. The other methods are single points at its structures. A molecule H–Y splits across a bond M–X, to give M–Y and X–H. It reacts, with no second one to help it, and energies have no zero-point term. A top is a path's highest saddle, and its barrier counts from the lowest minimum found before it, inside the film. A lowest value is among the few bonds that DFT repeated, and a typical one is a mean over about three near the potential's median. Energies over the free gas include the strain of making room in a cell of fixed volume, which a surface would spare, and which can outweigh the bonds' own energies in a dense film or for a large molecule. At a metal, Y usually ends among several cations, of which M is only one and needn't be the nearest, so a film's different bonds can give much the same products. In a silicate X may have no second Si, so that the reaction there cuts no bridge between two Si. These reactions missed our thin check against measurements: the lowest energies of reaction were about 1.1 eV (530%) too low, the measured ones lay between our lowest and typical ones, and one of three orders was wrong. In small molecules all four functionals put such tops about 0.2 eV (15%) under CCSD(T)'s, so their agreement doesn't bound the error. A typical value is also unsure by about 0.2 eV (11 to 27%), from the choice of bonds. In films with a metal, a harder search moved values by up to 0.4 eV (about half their size), and a large molecule's typical ones by far more."], "members": [{"member": "Ga–O", "note": "With the gas taken from the path's start, the film relaxes to a form 0.53 eV over its first, so energies over the bare film may be too high by as much.", "r²SCAN+rVV10": -0.99, "r²SCAN": -0.44, "rev-vdW-DF2": -1.03, "PBE0-D3(BJ)": -0.64}, {"member": "In–O", "note": "With the gas taken from the path's start, the film relaxes to a form 0.38 eV over its first, so energies over the bare film may be too high by as much.", "r²SCAN+rVV10": -0.39, "r²SCAN": 0.07, "rev-vdW-DF2": 0.08, "PBE0-D3(BJ)": -0.5}, {"member": "Zn–O", "note": "M and X stay bonded.", "r²SCAN+rVV10": -0.96, "r²SCAN": -0.49, "rev-vdW-DF2": -0.65, "PBE0-D3(BJ)": -1.07}], "agreement": {"margin": 0.1, "all methods": {"on_each_member's_sign": {"agree": 2, "disagree": 0, "too_close_to_tell": 1}, "on_each_pair's_order": {"agree": 2, "disagree": 1}}, "r²SCAN against r²SCAN+rVV10": {"on_each_member's_sign": {"agree": 2, "disagree": 0, "too_close_to_tell": 1}, "on_each_pair's_order": {"agree": 2, "disagree": 0, "too_close_to_tell": 1}, "mean_difference": 0.493, "mean_absolute_difference_as_percent_of_the_mean_size": 63.2, "mean_absolute_difference_in_changes_between_members_as_percent_of_their_mean_size": 15.0}, "rev-vdW-DF2 against r²SCAN+rVV10": {"on_each_member's_sign": {"agree": 2, "disagree": 0, "too_close_to_tell": 1}, "on_each_pair's_order": {"agree": 2, "disagree": 0, "too_close_to_tell": 1}, "mean_difference": 0.247, "mean_absolute_difference_as_percent_of_the_mean_size": 35.0, "mean_absolute_difference_in_changes_between_members_as_percent_of_their_mean_size": 85.0}, "PBE0-D3(BJ) against r²SCAN+rVV10": {"on_each_member's_sign": {"agree": 3, "disagree": 0}, "on_each_pair's_order": {"agree": 2, "disagree": 0, "too_close_to_tell": 1}, "mean_difference": 0.0433, "mean_absolute_difference_as_percent_of_the_mean_size": 24.4, "mean_absolute_difference_in_changes_between_members_as_percent_of_their_mean_size": 76.7}}}, {"quantity": "a typical energy of reaction, in eV", "methods_and_checks": ["Plane-wave PAW DFT in VASP 6.6.1, at Γ, in periodic amorphous cells with no surface, which a learned potential quenched or annealed and DFT relaxed. The learned potential PET-MAD searched the bonds, and r²SCAN+rVV10 repeated a few. The other methods are single points at its structures. A molecule H–Y splits across a bond M–X, to give M–Y and X–H. It reacts, with no second one to help it, and energies have no zero-point term. A top is a path's highest saddle, and its barrier counts from the lowest minimum found before it, inside the film. A lowest value is among the few bonds that DFT repeated, and a typical one is a mean over about three near the potential's median. Energies over the free gas include the strain of making room in a cell of fixed volume, which a surface would spare, and which can outweigh the bonds' own energies in a dense film or for a large molecule. At a metal, Y usually ends among several cations, of which M is only one and needn't be the nearest, so a film's different bonds can give much the same products. In a silicate X may have no second Si, so that the reaction there cuts no bridge between two Si. These reactions missed our thin check against measurements: the lowest energies of reaction were about 1.1 eV (530%) too low, the measured ones lay between our lowest and typical ones, and one of three orders was wrong. In small molecules all four functionals put such tops about 0.2 eV (15%) under CCSD(T)'s, so their agreement doesn't bound the error. A typical value is also unsure by about 0.2 eV (11 to 27%), from the choice of bonds. In films with a metal, a harder search moved values by up to 0.4 eV (about half their size), and a large molecule's typical ones by far more."], "members": [{"member": "Ga–O", "note": "It's over 3 bonds. M and X stay bonded at 3 of them. A doubt at one of them: With the gas taken from the path's start, the film relaxes to a form 1.71 eV over its first, so energies over the bare film may be too high by as much. A doubt at one of them: With the gas taken from the path's start, the film relaxes to a form 1.67 eV over its first, so energies over the bare film may be too high by as much.", "r²SCAN+rVV10": 1.46, "r²SCAN": 1.92, "rev-vdW-DF2": 1.77, "PBE0-D3(BJ)": 1.31}, {"member": "In–O", "note": "It's over 3 bonds. M and X stay bonded at 2 of them.", "r²SCAN+rVV10": 1.56, "r²SCAN": 2.03, "rev-vdW-DF2": 1.85, "PBE0-D3(BJ)": 1.46}, {"member": "Zn–O", "note": "It's over 3 bonds. M and X stay bonded at 1 of them. A doubt at one of them: With the gas taken from the path's start, the film relaxes to a form 0.34 eV over its first, so energies over the bare film may be too high by as much. A doubt at one of them: With the gas taken from the path's start, the film relaxes to a form 1.16 eV over its first, so energies over the bare film may be too high by as much.", "r²SCAN+rVV10": 1.0, "r²SCAN": 1.47, "rev-vdW-DF2": 1.37, "PBE0-D3(BJ)": 0.89}], "agreement": {"margin": 0.1, "all methods": {"on_each_member's_sign": {"agree": 3, "disagree": 0}, "on_each_pair's_order": {"agree": 2, "disagree": 0, "too_close_to_tell": 1}}, "r²SCAN against r²SCAN+rVV10": {"on_each_member's_sign": {"agree": 3, "disagree": 0}, "on_each_pair's_order": {"agree": 2, "disagree": 0, "too_close_to_tell": 1}, "mean_difference": 0.467, "mean_absolute_difference_as_percent_of_the_mean_size": 34.8, "mean_absolute_difference_in_changes_between_members_as_percent_of_their_mean_size": 1.8}, "rev-vdW-DF2 against r²SCAN+rVV10": {"on_each_member's_sign": {"agree": 3, "disagree": 0}, "on_each_pair's_order": {"agree": 2, "disagree": 0, "too_close_to_tell": 1}, "mean_difference": 0.323, "mean_absolute_difference_as_percent_of_the_mean_size": 24.1, "mean_absolute_difference_in_changes_between_members_as_percent_of_their_mean_size": 14.3}, "PBE0-D3(BJ) against r²SCAN+rVV10": {"on_each_member's_sign": {"agree": 3, "disagree": 0}, "on_each_pair's_order": {"agree": 2, "disagree": 0, "too_close_to_tell": 1}, "mean_difference": -0.12, "mean_absolute_difference_as_percent_of_the_mean_size": 9.0, "mean_absolute_difference_in_changes_between_members_as_percent_of_their_mean_size": 8.9}}}]}